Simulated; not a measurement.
{"formula": "K2EuMgSb2", "space_group": "Pmc2_1", "property": "refractive index and optical absorption", "method": {"name": "r²SCAN+rVV10 by independent particles, moved to HSE06's gap, without excitons, local fields, phonons or spin–orbit coupling", "program": "dft", "known_error": "In our test on PbTe, whose gap spin–orbit coupling nearly closes, this method falsely made it a solar cell of 28% efficiency."}, "notes": ["Spin–orbit coupling, which is left out, may change the gap and this spectrum.", "The onsets share the error of HSE06's gap. In our tests on three rock-salt chalcogenides of divalent europium, HSE06's gap was 1 to 1.5 eV narrower than the measured one, and we have no test on its other compounds.", "The remaining notes are on the crystal's structure and ground state.", "r²SCAN can make the volume of a compound of divalent Eu 5% too small.", "r²SCAN puts europium's filled 4f states too high, so the real gap may be much wider than r²SCAN's.", "The ground state's two gaps alone don't show whether spin–orbit coupling has inverted the bands.", "r²SCAN+rVV10 can choose the wrong magnetic order, or give one to a crystal that really has none."], "caution": "Some of these results are doubtful; see the notes after them.", "values": {"refractive_index_at_long_wavelengths": 2.84, "electronic_permittivity": 8.08, "refractive_index_at_589_nm": 2.78, "refractive_index_at_589_nm_by_polarisation": {"along a": 2.69, "along b": 2.79, "along c": 2.86}, "birefringence_at_long_wavelengths": 0.269, "birefringence_at_589_nm": 0.163, "abbe_number": null, "onset_of_direct_absorption_at_1_per_μm_eV": 1.02, "onset_above_band_gap_eV": 0.01, "onset_of_direct_absorption_at_10_per_μm_eV": 1.88, "direct_absorption_at_589_nm_per_μm": 6.0, "efficiency_of_an_ideal_solar_cell_0.5_μm_thick_by_direct_absorption_percent": 30.9}, "structure": {"cell": {"a": 4.954, "b": 9.786, "c": 8.032}, "sites": [["K", "2a", 0, 0.1594, 0], ["K", "2b", 0.5, 0.0756, 0.304], ["Eu", "2a", 0, 0.4559, 0.3312], ["Mg", "2b", 0.5, 0.3263, 0.6747], ["Sb", "2a", 0, 0.1919, 0.581], ["Sb", "2b", 0.5, 0.3925, 0.0441]], "relaxed_in": "r²SCAN+rVV10", "starting_structure": "a calculated one, made by putting other elements into a structure from the Materials Project or the Crystallography Open Database and relaxing it with the learned potential PET-OMat"}, "ground_state": {"method": "r²SCAN+rVV10", "program": "dft", "energy_above_hull_meV_per_atom": 1, "magnetic_order": "ferromagnetic", "kind_of_order_is_decided_in_this_method": false}, "notes_on_the_results": {"notes": ["Spin–orbit coupling takes much of r²SCAN+rVV10's gap, so this spectrum, which lacks it, may be far from the real one.", "Every transition is moved up by 0.81 eV, which makes the least direct gap 1.00 eV, as in HSE06. That is also its band gap.", "The transition across r²SCAN+rVV10's least direct gap, at Γ, is forbidden or nearly so: its Kane energy 2|p|²/m is under 0.01 eV. The first transition at that point whose mean Kane energy is 1 eV or more lies 0.99 eV higher.", "Some polarisation reaches 1 per μm at 1.01 eV, and at 1.51 eV all of them do, a spread of 0.51 eV. By axis, it is first reached at 1.01 eV along a, 1.51 eV along b and 1.01 eV along c.", "Up to 8 eV, the mean ε₂, smoothed by 0.1 eV, has peaks of 2.6 at 1.2 eV, 2.7 at 1.9 eV and 14 at 4.2 eV.", "Light of 589 nm lies above the direct gap, so the index there is the real part of a complex one, which we haven't tested and which can change fast with the wavelength. The mean index rises by 0.1394 from 656 to 486 nm, for an Abbe number of 12.8, which doesn't count, since the crystal absorbs at or near those wavelengths.", "Sunlight (AM1.5G) offers 48.1 mA/cm² above the band gap of 1.00 eV, of which a film 500 nm thick on a mirror, with no reflection at its front, absorbs 47.1. With only the radiative loss of a perfect absorber with that gap, a film's efficiency would be 30.9%. That is as uncertain as the absorption near the edge.", "The shift exceeds the gap that it corrects, so the strength of the absorption near the edge is uncertain. Where that absorption is strong, the index is uncertain too, even at long wavelengths. In a magnet one shift for all transitions is crude, and those within an ion's own shell, which colour many such crystals, are missing. If p, d or f levels of Sb form a band edge, spin–orbit coupling mixes them, which can brighten a weak or forbidden transition, though not one that parity forbids, and can shrink the spread between polarisations. r²SCAN+rVV10 misplaces the f levels of Eu, so the transitions from or to them are unreliable.", "The remaining notes are on the crystal's structure and ground state.", "The magnetic order is undecided, since the lowest states are too close to rank with confidence."]}, "run_times": {"this_property": ["HSE06 single point with band energies (12 atoms, 45 k-points, bands at 9 k-points, spin-polarised): 2.2 min on 16 vCPUs (Intel Xeon).", "r²SCAN+rVV10 single point with independent-particle optics (12 atoms, 96 k-points, 174 bands, k·p interpolation between the k-points, spin-polarised): 57 s on 16 vCPUs (AMD EPYC).", "r²SCAN+rVV10 single point with independent-particle optics (12 atoms, 96 k-points, 1 k-point for the optics, 41 empty bands, spin-polarised): 95 s on 16 vCPUs (Intel Xeon).", "Together these used 75 vCPU-minutes."]}}